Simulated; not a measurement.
{"formula": "TaW3Mo8", "space_group": "Cmmm", "property": "Bader charges", "method": {"name": "r²SCAN, with Bader's analysis of the density", "program": "our DFT code", "known_error": "In our tests on over 100 crystals, our DFT code's and VASP's mean charges of an element differed by 0.01 e in the median, and by about 0.3 e at most, in perchlorates, where our DFT code's match a calculation with all the electrons."}, "notes": ["Sites are numbered by element in the order of the structure's list, and are given only where an element's atoms differ by 0.05 e or more.", "A Bader charge is not an oxidation state: in a salt it's usually smaller, and in an alloy it also counts how the atoms share the space.", "Our own script averages the atoms' charges, and gives any maximum of the density on a bond between two like atoms of a non-metal or metalloid to those atoms.", "Electrons between the atoms, as in an electride, count as an atom's unless the density has a maximum there.", "The values leave out spin–orbit coupling."], "caution": "The crystal's structure or ground state is in some doubt; see the notes after the results.", "values": {"mean_charges_e": {"Ta": 0.62, "W": -0.1, "Mo": -0.04}, "charges_of_unlike_sites_e": {"Mo1": -0.14, "Mo2": 0.04, "Mo3": -0.02}, "mean_basin_volumes_Å3": {"Ta": 14.9, "W": 16.5, "Mo": 15.8}}, "structure": {"cell": {"a": 4.475, "b": 9.506, "c": 8.959}, "sites": [["Ta", "2a", 0, 0, 0], ["W", "2d", 0, 0, 0.5], ["W", "4j", 0, 0.3333, 0.5], ["Mo", "4i", 0, 0.3309, 0], ["Mo", "4l", 0, 0.5, 0.2499], ["Mo", "8n", 0, 0.1674, 0.2525]], "relaxed_in": "r²SCAN", "starting_structure": "a calculated one from the Alexandria database"}, "ground_state": {"method": "r²SCAN", "program": "our DFT code", "energy_above_hull_meV_per_atom": 11, "magnetic_order": "none"}, "notes_on_the_results": {"notes": ["The remaining notes are on the crystal's structure and ground state.", "Another structure of this formula, one built by analogy with a form of TaNb₃Mo₈, in space group Immm, lies 9 meV per atom below the crystal."]}, "run_times": {"this_property": ["Our DFT code, r²SCAN single point with Bader charges (12 atoms, 540 k-points): 30 s on 16 vCPUs (Intel Xeon)."]}}